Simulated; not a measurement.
{"formula": "Bi2FeSnO6", "space_group": "P2_1/c", "property": "lattice thermal conductivity", "of": {"temperature_K": 600}, "method": {"name": "the phonons' Boltzmann equation with three-phonon, four-phonon and isotope scattering but none by spins, and wave-like tunnelling between branches, on forces from r²SCAN+U", "program": "The DFT code, phono3py 4.13 and FourPhonon 1.3, with our own scripts for the force constants", "known_error": "In our tests near 300 K, some in PBEsol, crystals that were too anharmonic for this method or had imaginary modes came out at 0.3 to 4 times the measured value."}, "notes": ["The crystal is taken as perfectly ordered, and any mixing of its elements on one kind of site, as in a solid solution, would usually lower the conductivity, and greatly if their masses differ widely.", "The forces are those of the antiferromagnetic state that was calculated, at 0 K. Heat that the spins carry is left out, and so is their scattering of phonons. That scattering would lower the lattice's part, above all where the spins are disordered. In our test at 300 K, MnF₂, MnO and MnTe, and NiO and Fe₂O₃ with a U, came out at 0.7 to 1.4 times their measured conductivities, but Cr₂O₃ at 3.4 times.", "An element's sites are numbered in the order in which the structure lists them.", "Wavevectors q are in the reciprocal axes of the conventional cell.", "The vibrations are calculated without spin–orbit coupling, which can shift them with such heavy atoms.", "The remaining notes are on the crystal's structure and ground state.", "In our tests on oxides, the gap in r²SCAN with a U missed measured ones by 0.5 eV on average, and was about as often too wide as too narrow.", "With spin–orbit coupling a gap in r²SCAN+U is usually too narrow, so it needn't be nearer the real one than the gap without.", "r²SCAN+U can choose the wrong magnetic order, or give one to a crystal that really has none."], "caution": "Some of these results are doubtful; see the notes after them.", "values": {"conductivity_W_per_m_K": null}, "structure": {"cell": {"a": 5.539, "b": 6.016, "c": 9.507, "beta": 124.6}, "sites": [["Bi", "4e", 0.2384, 0.0469, 0.7502], ["Fe", "2a", 0, 0, 0], ["Sn", "2d", 0.5, 0, 0.5], ["O", "4e", 0.1348, 0.1723, 0.453], ["O", "4e", 0.279, 0.7004, 0.4451], ["O", "4e", 0.3681, 0.0389, 0.2476]], "relaxed_in": "r²SCAN+U (U = 2.5 eV on Fe)", "starting_structure": "a calculated one from the Alexandria database"}, "ground_state": {"method": "r²SCAN+U", "program": "dft", "energy_above_hull_meV_per_atom": 63, "magnetic_order": "antiferromagnetic"}, "notes_on_the_results": {"notes": ["The conductivity isn't settled, since at 600 K the calculated widths of its phonons are on average 12.5% of their frequencies, and we trust this perturbation theory only up to 8%. Without four-phonon scattering, whose calculated rates are unsure once they are so high, the mean width would be 7.6%. The fitted force constants give no imaginary phonon.", "The solution itself came to 1.24 W/(m K), as a mean over directions. That and the figures below may be far off, and count as no values. In our tests, crystals that were too anharmonic mostly came out at 0.4 to 0.9 times their measured conductivities, but CuI at 4 times. The force constants were fitted to the forces in 70 randomly displaced supercells, with Born charges found by perturbation theory with PBEsol+U, on the crystal as relaxed in that, with a U of 3.5 eV on Fe.", "By direction, the solution came to 1.17 W/(m K) along a, 1.11 along b and 1.28 along c, and its principal values are 1.11, 1.15 and 1.46. The lowest lies along b.", "The heat capacity is 3.03 MJ/(m³ K). In displacements as large as classical thermal motion's, the cubic forces are 22% of the harmonic ones. The strongest bonds set that figure, which says little of a loosely held atom. Over all the modes, most of which carry little heat, the phonons' widths are on average 12.5% of their frequencies, and would be 7.6% without four-phonon scattering. Four-phonon collisions make 37% of the scattering of those that carry the heat.", "Half of the heat is carried by phonons below 53 cm⁻¹, and nine tenths below 375, in a spectrum that reaches 603. Half is carried by free paths of over 1.7 nm, in modes that hold 1.2% of the heat capacity. Half is carried by phonons that are faster than 2.0 km/s, and half by those that live longer than 1.1 ps. These medians follow whichever modes still carry the heat, so more scattering can raise them.", "By frequency, in steps of 50 cm⁻¹ from zero, the shares of the heat are 48, 15, 8, 8, 5, 4, 1, 2, 2 and 4%, with 3% above 500. By branch, counted from the lowest at each wavevector, the first 6 carry 16, 21, 13, 1, 2 and 2%, and the other 54 together 44%.", "These are the 8 modes with the largest shares of the heat on this mesh of 315 wavevectors, each with its number of equivalent wavevectors, its frequency, speed and lifetime, and their joint share: branch 3 at q = (1/9, 0, −1/5), ×2, 37 cm⁻¹, 4.5 km/s, 5.7 ps, 3.9%; branch 3 at q = (0, 1/7, 0), ×2, 37 cm⁻¹, 4.5 km/s, 4.4 ps, 3.5%; branch 2 at q = (0, 0, 1/5), ×2, 23 cm⁻¹, 2.6 km/s, 13 ps, 3.2%; branch 2 at q = (1/9, 1/7, 0), ×4, 30 cm⁻¹, 2.5 km/s, 6.6 ps, 2.6%; branch 1 at q = (0, 0, 1/5), ×2, 23 cm⁻¹, 2.6 km/s, 10 ps, 2.5%; branch 1 at q = (1/9, 0, 0), ×2, 19 cm⁻¹, 2.3 km/s, 12 ps, 2.4%; branch 2 at q = (1/9, 1/7, −1/5), ×4, 29 cm⁻¹, 2.5 km/s, 6.3 ps, 2.3%; branch 3 at q = (0, 0, 1/5), ×2, 42 cm⁻¹, 4.3 km/s, 3.4 ps, 2.2%. The modes nearest Γ also stand for the longer waves that the mesh misses, so their shares, and those of the lowest frequencies, depend on the mesh. The four-phonon rates are sampled at random, so the lifetime and share of a mode that is scattered mostly that way can be far off.", "It would be 35% higher without four-phonon scattering, the same with one isotope of each element, and the same by relaxation times, which treat every collision as resisting the flow. Tunnelling between modes gives 59% of it, or 0.73 W/(m K), which is left out of the shares of the heat above. Our own correction for the longest sound waves, which phono3py's mesh samples poorly, gives 6% of the conductivity. In grains of 100 nm, whose walls scatter every phonon, it is 1.19 W/(m K), or 96% as much. That includes 0.73 W/(m K) of tunnelling, which was calculated again with the walls' scattering added to the modes' widths. Of the heat in those grains, tunnelling aside, half is carried below 71 cm⁻¹ and nine tenths below 390, and the lowest three branches carry 46%. With tunnelling, the conductivity within such a grain is 1.13 W/(m K) along a, 1.08 along b and 1.23 along c. Tunnelling isn't calculated again for the mean values without four-phonon scattering and with one isotope of each element, but is held at 0.73 W/(m K).", "By the fitted force constants, the lowest optical mode at Γ is 55 cm⁻¹, with 51% of its kinetic energy on O (27% on O2 and 20% on O1), 30% on Bi and 16% on Sn; and the lowest mode of the waves that double the cell, at q = (1/2, 0, 0), is 43 cm⁻¹, with 85% of its kinetic energy on Bi and 13% on O (10% on O2). A mode can be low because its atoms are heavy, so these shares needn't show which atom is held most loosely.", "At 600 K its phonons are strongly damped. Heat then also shifts their frequencies, which is left out, and can change the value by a third or more.", "A separate calculation of its harmonic spectrum, by frozen waves, found no imaginary mode at its own wavevectors."]}, "run_times": {"this_property": ["Drawing of randomly displaced supercells: 3 s on 4 vCPUs (AMD EPYC).", "r²SCAN+U single point, 74 runs (spin-polarised): from 23 s (60 atoms, 6 k-points) to 3.6 min (100 atoms, 2×2×2 k-mesh) on 16 vCPUs, summing to 1.8 h.", "PBEsol+U single point, 4 runs (20 atoms, spin-polarised): from 15 s (24 k-points, light settings) to 30 s (36 k-points) on 4 vCPUs (Intel Xeon), summing to 88 s.", "PBEsol+U single point (20 atoms, 160 k-points, spin-polarised): 36 s on 16 vCPUs (Intel Xeon).", "PBEsol+U search for the lowest filling of the orbitals, 2 runs (20 atoms, 12 k-points, spin-polarised, light settings): 21 to 33 s each on 4 vCPUs (Intel Xeon).", "PBEsol+U relaxation (20 atoms, 36 k-points, spin-polarised, 7 steps): 20 s on 16 vCPUs (Intel Xeon).", "PBEsol+U single point with band energies, 4 runs (20 atoms, 160 k-points, spin-polarised): from 27 s (bands at 97 k-points) to 61 s (bands at 90 k-points) on 16 vCPUs, summing to 2.5 min.", "PBEsol+U DFPT permittivity and Born charges with their ground state (20 atoms, 60 k-points, further k-points of its own for the field's response, spin-polarised): 9.5 min on 16 vCPUs (Intel Xeon).", "phono3py and FourPhonon, phonon Boltzmann transport with three-phonon scattering and randomly sampled four-phonon processes, after a fit of force constants to given forces (20 atoms, 315 three-phonon q-points): 5.1 min on 16 vCPUs (AMD EPYC).", "Together these used 33 vCPU-hours."]}}